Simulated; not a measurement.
{"formula": "FeCrF5", "space_group": "P-1", "property": "surface energy and band edges", "of": {"face": "(1 -1 3)", "termination": "F, with FeCrF3 at 0.15 Å beneath it as cut"}, "method": {"name": "r²SCAN+U (U = 2.5 eV on Fe and 1 eV on Cr) on a slab", "program": "dft", "known_error": "Magnets with a gap are untested, and on ten faces of other crystals ionisation energies were on average 0.8 eV too low in r²SCAN and 0.4 eV off in HSE06, and up to 1.7 and 1.1 too low. No slab in those tests had a U."}, "notes": ["The slab was started in the crystal's magnetic order, and no other was tried at the face.", "The band edges are the crystal's own, and leave out the face's states in the gap.", "The moments are sizes, for each element's outermost atoms, however deep those lie. Each is within a sphere whose radius is about 0.4 of its atom's shortest bond, so a change in that bond at the face changes the value by that alone.", "The cut breaks 8.4 Fe–F (2.20 to 2.30 Å) and 4.2 Cr–F (1.87 Å) bonds per nm², for the two new faces together.", "The slab is bare and stoichiometric. A learned potential (PET-OMat) chose its cut and starting positions, from which r²SCAN+U relaxed it, with its middle held. A reconstruction may have been missed.", "The remaining notes are on the crystal's structure and ground state.", "In our tests on five chlorides and bromides, the gap in r²SCAN with a U was up to 1.5 eV too narrow. We have tested no fluoride, whose gap may be several eV too narrow.", "r²SCAN+U can choose the wrong magnetic order, or give one to a crystal that really has none.", "With a U, an order of the d orbitals can distort a crystal far more than it really does."], "caution": "Some of these results are doubtful; see the notes after them.", "structure": {"cell": {"a": 5.189, "b": 5.349, "c": 7.392, "alpha": 98.69, "beta": 110.15, "gamma": 106.46}, "sites": [["Fe", "2i", 0.2485, 0.4995, 0.7466], ["Cr", "1a", 0, 0, 0], ["Cr", "1f", 0.5, 0, 0.5], ["F", "2i", 0.1392, 0.7861, 0.8544], ["F", "2i", 0.2178, 0.6739, 0.4923], ["F", "2i", 0.2569, 0.9603, 0.2343], ["F", "2i", 0.2987, 0.3234, 0.0164], ["F", "2i", 0.3128, 0.2063, 0.6038]], "relaxed_in": "r²SCAN+U (U = 2.5 eV on Fe and 1 eV on Cr)", "starting_structure": "a calculated one from the Alexandria database", "slab": {"atoms": 126, "thickness_A": 16.7, "surface_cell": {"a": 6.31, "b": 15.17, "gamma": 88.1}}}, "values": {"surface_energy_J_per_m2": 0.65, "ionisation_energy_eV": 6.32, "electron_affinity_eV": 3.86, "gap_at_face_eV": 1.17, "filled_surface_states_above_valence_top_eV": 0.63, "empty_surface_states_below_conduction_bottom_eV": 0.67, "tensile_surface_stress_averaged_over_directions_N_per_m": 0.4, "outer_atoms_move_out_from_slab_middle_A": {"F": 0.15}, "moment_within_spheres_of_topmost_atoms_μB": {"Fe": 3.42, "Cr": 2.33}, "their_moment_within_spheres_in_the_crystal_μB": {"Fe": 3.4, "Cr": 2.37}}, "ground_state": {"method": "r²SCAN+U", "program": "dft", "energy_above_hull_meV_per_atom": 33, "magnetic_order": "ferrimagnetic"}, "notes_on_the_results": {"notes": ["Those differ slightly, which adds to the error of any difference between the runs, and can by itself fail a check.", "Relaxing forms new Fe–F bonds of 2.09 Å in place of severed ones.", "A calculation of the band edges in HSE06 failed.", "The surface stress isn't converged with thickness: a thinner slab gives 0.7 N/m.", "In the slab's middle, the orbitals that have a U started from the crystal's own filling. Near its faces they went on from a thinner slab's, which had started from that too. The free atoms were slightly shaken. Some or all of the outer Fe ions ended in another filling than the crystal's. The outer ions' other fillings weren't searched, and one may lie lower.", "The remaining notes are on the crystal's structure and ground state.", "The crystal's relaxation moved far from the starting structure.", "The crystal's relaxation began in space group C2/c with 14 atoms in the primitive cell, and didn't keep that symmetry."]}, "run_times": {"this_property": ["The learned potential PET-OMat, first guess at the structure, which DFT may not use (14 atoms): 12 s on 4 vCPUs (AMD EPYC).", "The learned potential PET-OMat, screening and relaxations of candidate slabs, 5 runs: from 2.1 min (at most 96 atoms, 1 face) to 11 min (at most 96 atoms, 14 faces) on 16 vCPUs, summing to 28 min.", "r²SCAN+U relaxation in a fixed cell, 5 runs (spin-polarised): from 21 s (14 atoms, 72 k-points, 5 steps) to 4.9 min (126 atoms, 6 k-points, cell with vacuum, 6 steps) on 16 vCPUs, summing to 11 min.", "r²SCAN+U single point, 7 runs (spin-polarised): from 5 s (14 atoms, 72 k-points) to 3.3 min (84 atoms, 8 k-points, cell with vacuum) on 16 vCPUs, summing to 8.6 min.", "r²SCAN+U single point (14 atoms, 60 k-points, spin-polarised): 18 s on 4 vCPUs (AMD EPYC).", "r²SCAN+U single point with band energies (126 atoms, 8 k-points, bands at 17 k-points, spin-polarised, cell with vacuum): 6.2 min on 16 vCPUs (AMD EPYC).", "r²SCAN+U single point with band energies (14 atoms, 48 k-points, bands at 1 k-point, spin-polarised): 16 s on 4 vCPUs (AMD EPYC).", "HSE06 single point with band energies (14 atoms, 48 k-points, bands at 6 k-points, spin-polarised): 98 s on 16 vCPUs (Intel Xeon).", "HSE06 single point, with its SCF unconverged, 2 runs (84 atoms, 2 k-points, spin-polarised, cell with vacuum): 21 to 32 min each on 32 vCPUs (Intel Xeon).", "r²SCAN+U relaxation in a fixed cell (42 atoms, 12 k-points, spin-polarised, cell with vacuum, 8 steps): 12 min on 16 vCPUs (AMD EPYC).", "r²SCAN+U relaxation in a fixed cell (42 atoms, 9 k-points, spin-polarised, cell with vacuum, 10 steps): 50 min on 32 vCPUs (Intel Xeon).", "r²SCAN+U relaxation in a fixed cell, with its SCF unconverged (42 atoms, 9 k-points, spin-polarised, cell with vacuum): 6.1 min on 16 vCPUs (AMD EPYC).", "Together these used 75 vCPU-hours.", "These runs were for 3 cuts of its faces together."]}}